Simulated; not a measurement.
{"formula": "HfGa7", "space_group": "Fm-3m", "property": "relaxed structure and formation energy", "method": {"name": "r²SCAN", "program": "dft", "known_error": "On alloys and other crystals with few anions or none in our tests, it missed measured formation enthalpies by 0.05 eV per atom and volumes by 1.5% on average. Its competing phases and elements may have used any of our builds. Put on one zero, their energies agreed within 0.13 meV per atom in nine of ten, but about one magnetic run in fifty ended in another state."}, "notes": ["A learned potential took the relaxation's first steps, and DFT finished it. No distortion of lower symmetry was looked for, except any that an order of spins or orbitals brings, so the crystal may be unstable against one.", "The values with spin–orbit coupling rest on a further run, with no atom moved. All the others leave it out.", "The hull is built from a list of measured and predicted phases of these elements, in the same method. Most of those were relaxed by a learned potential and then loosely by DFT, which in a few left the potential's cell as it was.", "In our tests the cohesive energies of 22 transition metals missed by 0.4 eV per atom on average, and a compound carries its elements' errors in proportion.", "The states at the Fermi level are averaged over about 0.1 eV.", "A label such as Ga1 counts that element's sites, in the structure's order.", "The formation energy is relative to hcp Hf and α-Ga.", "Our list of phases has no other structure of this formula, so none was compared."], "values": {"formation_energy_eV_per_atom": -0.074, "energy_above_hull_meV_per_atom": 133, "cohesive_energy_eV_per_atom": 3.35, "band_gap_eV": 0.0, "states_at_fermi_level_per_eV_per_atom": 0.38, "unenhanced_sommerfeld_coefficient_mJ_per_K2_per_mol_of_atoms": 0.89, "density_g_per_cm3": 7.96, "volume_Å3_per_atom": 17.37, "magnetic_order": "none", "formation_energy_with_spin_orbit_eV_per_atom": -0.072, "band_gap_with_spin_orbit_eV": 0.0, "states_at_fermi_level_with_spin_orbit_per_eV_per_atom": 0.38, "dimensions_of_bonding": 3, "is_polar": false, "nearest_neighbours_Å": {"Ga–Ga": 2.91, "Hf–Ga": 2.91}, "neighbours": {"Hf": "12 Ga at 2.91 Å [cuboctahedron]", "Ga1": "12 Ga at 2.91 Å [cuboctahedron]", "Ga2": "2 Hf at 2.91 Å and 10 Ga at 2.91 Å [cuboctahedron]"}, "lowest_mixture_of_other_formulas": [{"formula": "HfGa3", "space_group": "I4/mmm", "share_of_atoms": 0.5, "formation_energy_eV_per_atom": -0.412, "structure_is_from": "the Materials Project"}, {"formula": "Ga", "share_of_atoms": 0.5}], "energy_above_that_mixture_meV_per_atom": 133}, "structure": {"cell": {"a": 8.223}, "sites": [["Hf", "4a", 0, 0, 0], ["Ga", "4b", 0.5, 0.5, 0.5], ["Ga", "24d", 0, 0.25, 0.25]], "relaxed_in": "r²SCAN", "before_relaxation": {"source": "a calculated one from the Alexandria database", "space_group": "Fm-3m", "cell": {"a": 8.312}, "sites": [["Hf", "4a", 0, 0, 0], ["Ga", "4b", 0.5, 0.5, 0.5], ["Ga", "24d", 0, 0.25, 0.25]]}}, "notes_on_the_results": {"notes": ["No moments survive from a start with parallel spins."]}, "run_times": {"relaxation_and_ground_state": ["The learned potential PET-MAD, first guess at the structure, which DFT may not use (8 atoms): 16 s on 4 vCPUs (AMD EPYC).", "r²SCAN single point, 3 runs (8 atoms): from 7 s (6×6×6 k-mesh, spin-polarised, light settings) to 8 s (4×4×4 k-mesh, spin-polarised) on 4 vCPUs (AMD EPYC), summing to 22 s.", "r²SCAN relaxation, 2 runs (8 atoms): 10 s (7×7×7 k-mesh, 5 steps) and 15 s (9×9×9 k-mesh, 4 steps) on 4 vCPUs (AMD EPYC).", "r²SCAN single point with band energies (8 atoms, 7×7×7 k-mesh, bands at 72 k-points): 10 s on 4 vCPUs (AMD EPYC).", "r²SCAN single point with density of states (8 atoms, 5×5×5 k-mesh, 10×10×10 k-mesh for the density of states): 13 s on 4 vCPUs (AMD EPYC).", "r²SCAN+SOC single point with density of states (8 atoms, 5×5×5 k-mesh, 10×10×10 k-mesh for the density of states): 12 s on 16 vCPUs (AMD EPYC).", "Together these used 8.9 vCPU-minutes."]}}